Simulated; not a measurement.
{"title": "Diffusion of Pd through TiN, by N vacancies", "series": ["Guests in TiN, on the N site", "Pd in conducting nitrides, on a non-metal's site"], "method": "Plane-wave PAW DFT in our DFT code, in a neutral periodic cell of the ideal crystal, of fixed size, at 0 K, with no zero-point energy or spin–orbit coupling. The learned potential PET-OMat-S 1.0 proposed starting structures, and gives none of the values. r²SCAN relaxed them with quicker settings: a 2×2×2 k-mesh, a smearing of 0.2 eV, coarser grids, larger cores for a host's late metals, and plane waves that fade out around 390 eV. r²SCAN's energies are single points at those structures, on a 6×6×6 mesh (interpolated from a coarser one) with that cutoff at 510 eV and a search for lower electronic and magnetic states, and are extrapolated from a smearing of 0.1 eV to none. PBEsol, RPBE and optB86b-vdW gave single points on the coarse mesh, with spin only where r²SCAN has moments and with those structures stretched to each one's own lattice, and take r²SCAN's correction for the mesh.", "search": "The potential found 3 forms and tried 25 paths between them. r²SCAN then made 4 relaxations, screened the saddles that could matter by single points, and made 3 climbing-image elastic bands, from bent starts. No saddle's vibrations were calculated. The search allows one vacancy, within 5.4 Å of the guest, and at most one host atom on a wrong site, so it leaves out clusters of vacancies. This is diffusion through the perfect lattice, while in a real film grain boundaries are often much faster.", "definitions": "The migration barrier is the highest saddle of the lowest path found on which the guest can travel without end, over the defect's lowest form. The pair has to travel as a whole, so the vacancy must also get round the guest, or leave it and come back. A binding energy is positive where the two attract. The activation energies are the highest saddle over the lone guest on its site, with and without the cost of making the vacancy, and hold at low temperature while few guests are paired. But where a vacancy costs less than the binding energy, most guests on these sites are paired in equilibrium, so the one with equilibrium vacancies counts from the pair, and equals the migration barrier. Clusters aren't allowed for. A guest that prefers another sort of site has to pay that difference too. A removed host atom goes to a reservoir at either of two limits. Each is where the host meets that pure element (hexagonal close-packed Ti; N₂ gas) or, if that comes first, where the other element's vacancies cost nothing. Each method has its own limits, which are named as in r²SCAN. These are outer bounds, which ignore antisites, the host's other compounds and any that the guest would form. A relaxation volume is by how much the defect would swell a free crystal, and directions are on the conventional cell's three axes.", "known_errors": "Against measurements, the main method's activation energies with equilibrium vacancies, taken at a pure element's chemical potential or midway between the two and not at these records' narrower limits, were 51% off on average (2.25 eV, and at worst 101% too high, for Mo in MoSi₂) for 10 cases in TiC, ZrC, NbC, NiAl, MoSi₂, TiSi₂, CoSi₂ and TiN, and 9 were too high. That misses our mark for the values. The other functionals erred alike. The cell's size and the search's limits explain a part. The rest, which wasn't tested, is probably that real samples are off stoichiometry, and diffuse by clusters of defects or along boundaries. So diffusion in a real film may be many decades faster. The barrier wasn't checked apart from the other terms. In tests, a final mesh 1.6 times as dense moved 9 barriers by 0.01 eV on average (0.4% of their size, and 0.03 eV at most), and 21 vacancies' formation energies by 0.03 eV on average (1.4% of their size, and 0.13 eV at most). Cells of twice the size moved 14 barriers by 0.09 eV on average (3.0% of their size, and 0.39 eV at most), and 12 vacancies' formation energies by 0.07 eV on average (2.3% of their size, and 0.29 eV at most). VASP in our DFT code's place moved 7 barriers by 0.01 eV on average (0.3% of their size, and 0.02 eV at most), and 4 vacancies' formation energies by 0.01 eV on average (0.3% of their size, and 0.02 eV at most). The search can miss a lower path or form. Of 53 routes that a test searched again, twice as hard and with other potentials, 4 ended with a saddle or a resting form over 0.1 eV lower, and 2 with one that much higher, by up to 23% of the barrier. Binding energies are less sure in proportion. The denser mesh moved 7 of them by 0.03 eV on average (9% of their size, and 0.06 eV at most), and the larger cells moved 10 by 0.04 eV (10%, and 0.14 eV at most).", "host": {"name": "TiN", "structure": "rock salt", "space_group": "Fm-3m (225)", "r²SCAN lattice constants, Å": [4.232, 4.232, 4.232], "r²SCAN bulk modulus, GPa": 296, "supercell": "128 sites, at least 11.97 Å from their images", "formation energy, eV per atom": {"r²SCAN": -1.95, "PBEsol": -1.93, "RPBE": -1.52, "optB86b-vdW": -1.94}, "r²SCAN mean Bader charges, e": {"Ti": 1.83, "N": -1.83}, "r²SCAN chemical potentials, in eV from the pure elements'": {"Ti-rich (where N vacancies cost nothing)": {"Ti": -0.89, "N": -3.01}, "N-rich (where Ti vacancies cost nothing)": {"Ti": -3.11, "N": -0.8}}}, "values": {"migration barrier, eV": {"r²SCAN": 3.61, "PBEsol": 3.57, "RPBE": 3.17, "optB86b-vdW": 3.52}, "vacancy's formation energy, eV": {"against pure N": {"r²SCAN": 3.01, "PBEsol": 2.77, "RPBE": 2.05, "optB86b-vdW": 2.93}, "Ti-rich (where N vacancies cost nothing)": {"r²SCAN": 0.0, "PBEsol": 0.0, "RPBE": 0.0, "optB86b-vdW": 0.0}, "N-rich (where Ti vacancies cost nothing)": {"r²SCAN": 2.22, "PBEsol": 2.54, "RPBE": 1.76, "optB86b-vdW": 2.52}}, "activation energy with equilibrium vacancies, eV": {"Ti-rich (where N vacancies cost nothing)": {"r²SCAN": 3.61, "PBEsol": 3.57, "RPBE": 3.17, "optB86b-vdW": 3.52}, "N-rich (where Ti vacancies cost nothing)": {"r²SCAN": 5.78, "PBEsol": 6.06, "RPBE": 4.9, "optB86b-vdW": 5.99}}, "binding energy of the lowest pair, eV": {"r²SCAN": 0.05, "PBEsol": 0.05, "RPBE": 0.04, "optB86b-vdW": 0.04}, "activation energy at a fixed concentration of vacancies, eV": {"r²SCAN": 3.56, "PBEsol": 3.52, "RPBE": 3.13, "optB86b-vdW": 3.48}, "r²SCAN binding energy of a pair 5.18 Å apart, eV": 0.05, "the path's highest hop that moves the guest": {"in which": "the guest moves 2.7 Å", "its top over the lowest pair, eV": {"r²SCAN": 1.66, "PBEsol": 1.72, "RPBE": 1.53, "optB86b-vdW": 1.75}}, "directions": "That barrier is for travel in all three dimensions.", "agreement": "r²SCAN, PBEsol, RPBE and optB86b-vdW put the migration barrier from 3.17 to 3.61 eV, a spread of 12% of r²SCAN's value."}, "rates": {"about": "Each is log₁₀ of a rate in s⁻¹, as ν exp(−E/kT) with that functional's energy. ν is 12 THz, the frequency in a sine-shaped well of the limiting hop's r²SCAN height, length and mass. That leaves out the entropy and the number of equivalent hops, which can add two or more decades, and an error of 0.1 eV is 0.75 decades at 400 °C.", "one pair's passages over the highest saddle": {"100 °C": {"r²SCAN": -35.7, "PBEsol": -35.1, "RPBE": -29.8, "optB86b-vdW": -34.5}, "400 °C": {"r²SCAN": -13.9, "PBEsol": -13.6, "RPBE": -10.7, "optB86b-vdW": -13.3}, "800 °C": {"r²SCAN": -3.9, "PBEsol": -3.7, "RPBE": -1.8, "optB86b-vdW": -3.4}}}, "the lowest form, in r²SCAN": {"form": "The guest is on a site of N, 0.01 Å from its centre. Empty site: N (5.2 Å from the guest).", "guest's nearest atoms' distances, Å": {"Ti": [2.35, 2.35, 2.36, 2.36, 2.36, 2.36], "N": [3.0, 3.01, 3.01, 3.01, 3.01, 3.01, 3.01, 3.02, 3.02, 3.02, 3.02, 3.02]}, "guest's moment, μB": 0.0, "relaxation volume, Å³": 13.7, "atoms around the guest (x y z from it, Å)": "Ti -2.35 0.00 0.00; Ti 0.00 -2.35 0.00; Ti 0.00 2.36 0.00; Ti 0.02 0.02 -2.36; Ti 2.36 0.00 0.00; Ti 0.02 0.02 2.36; N -2.12 -2.12 0.00; N 0.01 -2.13 2.13; N -2.13 0.01 2.13; N -2.12 0.00 -2.13; N 0.00 -2.12 -2.13; N -2.13 2.14 0.00; N 2.14 -2.13 0.00; N 2.13 2.13 -0.01; N 0.01 2.13 2.13; N 2.14 0.01 2.13; N 0.00 2.14 -2.13; N 2.14 0.00 -2.13"}, "the highest saddle, in r²SCAN": {"on a hop in which": "an atom of N moves 2.96 Å", "that atom's nearest atoms' distances, Å": {"Ti": [1.81, 1.82, 2.05, 2.26]}, "guest's nearest atoms' distances, Å": {"Ti": [2.31, 2.32, 2.36, 2.36, 2.42, 2.47], "N": [2.91, 2.91, 2.96, 2.96, 2.97]}, "guest's Bader charge, e": -1.2, "guest's Bader volume, Å³": 17.8, "guest's moment, μB": 0.0, "relaxation volume, Å³": 20.0, "atoms around the guest (x y z from it, Å)": "Ti -0.04 0.03 2.31; Ti 2.30 -0.02 -0.31; Ti -0.09 -2.35 -0.17; Ti -0.13 2.35 -0.20; Ti -2.41 -0.01 -0.16; Ti -0.13 0.00 -2.46; N -0.17 2.20 1.90; N -0.07 -2.12 2.00; N 2.04 2.12 -0.23; N 2.05 -2.13 -0.16; N -2.20 0.00 1.99; N -2.21 -2.14 -0.15; N 2.05 -0.01 -2.30; N -2.23 2.13 -0.16; N -0.10 2.12 -2.30; N -0.09 -2.14 -2.28; N -2.21 -0.01 -2.27"}, "path": {"about": "Energies here are r²SCAN's with the quicker settings, over form A, which is the lowest with the final ones. These hops can be repeated without end, and each round advances the guest by 1.5 Å along [1 -1 0] on average.", "forms": {"A": {"energy, eV": 0.0, "form": "The guest is on a site of N, 0.01 Å from its centre. Empty site: N (5.2 Å from the guest)."}, "B": {"energy, eV": 0.12, "form": "The guest is on a site of N, 0.15 Å from its centre. Empty site: N (2.8 Å from the guest)."}}, "hops": [{"from": "A", "to": "B", "in which": "an atom of N moves 2.96 Å", "top, eV": 3.64}, {"from": "B", "to": "B", "in which": "the guest moves 2.7 Å", "top, eV": 1.65}, {"from": "B", "to": "A", "in which": "an atom of N moves 2.96 Å", "top, eV": 3.64}]}, "run_times": ["r²SCAN relaxation of the perfect supercell, in our DFT code (128 atoms): 56 s on 16 vCPUs (AMD EPYC).", "r²SCAN single points at the full cutoff, on the fine mesh with a search for lower electronic states, and on the coarse mesh, in our DFT code, 7 runs (127 to 128 atoms): 344 to 910 s each on 32 vCPUs (AMD EPYC, Intel Xeon).", "single points in PBEsol, RPBE, optB86b-vdW, in our DFT code, 4 runs (127 to 128 atoms): 116 to 1,371 s each on 8 vCPUs (AMD EPYC, Intel Xeon).", "relaxations of a reference crystal or molecule in each functional, in our DFT code, 8 runs (1 to 2 atoms): 6 to 22 s each on 8 vCPUs (AMD EPYC, Intel Xeon).", "a search for forms and paths with the learned potential PET-OMat-S 1.0, which only proposes structures (127 atoms): 817 s on 8 vCPUs (AMD EPYC).", "a stretch of the search for the lowest path, which is many r²SCAN relaxations and elastic bands, in our DFT code (127 atoms): 2,550 s on 16 vCPUs (Intel Xeon).", "a search for single sites' forms with the learned potential PET-OMat-S 1.0, which only proposes structures, 2 runs (127 to 128 atoms): 89 to 340 s each on 4 vCPUs (AMD EPYC).", "r²SCAN relaxations of one site, in our DFT code, 2 runs (127 to 128 atoms): 56 to 81 s each on 8 vCPUs (AMD EPYC)."]}